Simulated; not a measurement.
{"material": "amorphous Zr₅₀La₃₀Hf₂₀ oxide", "nominal_atomic_percent": {"Hf": 7.02, "La": 10.53, "O": 64.91, "Zr": 17.54}, "how_its_cells_were_made": "The learned potential PET-MAD-S 1.6 cooled 6 melts of about 98 atoms (starting temperature 4000 to 4500 K) at 87 to 98 K/ps, with its pressure corrected to DFT's, to 45% of their starting temperature, and then to 300 K in a few ps. VASP, in r²SCAN+rVV10 without spin, then relaxed each glass's atoms and volume at 0 K. Springs kept the hot anions from pairing. So fast a quench leaves more disorder than a real glass has, and the composition may really crystallise or unmix.", "cell": "Number 5 of 6. One cell's values scatter about the glass's.", "atoms_in_the_cell": {"Hf": 6, "La": 12, "O": 66, "Zr": 18}, "structure": {"method": "A learned potential's quench, last relaxed in r²SCAN+rVV10 by our DFT code.", "cubic_cell_side_angstrom": 11.302, "positions_angstrom": {"Hf": [[1.6, 10.51, 2.91], [9.07, 1.23, 10.7], [10.17, 8.09, 4.95], [4.07, 6.33, 8.3], [7.73, 6.63, 3.21], [6.23, 8.77, 8.49]], "La": [[7.69, 9.56, 1.08], [3.8, 10.45, 10.34], [0.17, 10.07, 10.94], [9.74, 0.74, 3.06], [7.81, 3.92, 8.79], [5.09, 0.52, 2.3], [6.47, 3.67, 4.81], [2.09, 6.08, 5.19], [3.4, 2.43, 6.76], [10.12, 4.56, 3.86], [4.49, 7.96, 2.55], [10.59, 4.32, 0.33]], "O": [[7.4, 0.03, 6.64], [1.86, 0.86, 10.06], [0.61, 9.15, 1.86], [10.11, 11.21, 9.5], [1.88, 9.31, 9.62], [1.0, 4.05, 2.48], [5.99, 5.92, 4.21], [4.97, 5.2, 9.62], [5.72, 9.21, 6.46], [4.06, 6.48, 0.63], [4.13, 1.43, 0.03], [5.77, 2.58, 6.71], [8.32, 8.96, 8.43], [8.91, 9.43, 5.75], [4.3, 8.21, 8.92], [5.38, 11.19, 4.62], [10.14, 2.84, 8.46], [0.74, 0.99, 2.34], [4.2, 5.64, 6.43], [0.13, 7.38, 6.37], [9.44, 2.82, 2.09], [6.66, 7.18, 1.57], [8.67, 3.48, 5.78], [6.54, 8.32, 4.1], [6.13, 6.83, 7.63], [7.97, 5.7, 10.49], [2.06, 6.57, 7.91], [8.04, 1.11, 8.87], [5.88, 10.59, 9.21], [3.16, 1.91, 2.47], [9.51, 5.86, 1.9], [7.7, 10.84, 3.15], [2.69, 3.71, 4.95], [11.23, 2.12, 11.06], [5.3, 9.79, 1.09], [2.6, 3.64, 0.27], [0.11, 4.56, 6.31], [9.26, 5.78, 8.27], [0.1, 6.9, 3.7], [3.38, 9.91, 3.49], [2.23, 0.65, 4.88], [5.82, 2.49, 9.28], [0.09, 10.16, 4.37], [3.8, 8.0, 5.18], [4.24, 0.26, 7.2], [9.14, 8.32, 2.93], [8.61, 3.21, 10.85], [2.92, 3.17, 8.89], [10.97, 7.56, 9.08], [9.64, 8.23, 0.08], [1.02, 1.71, 7.24], [0.51, 4.53, 9.51], [11.07, 9.95, 7.46], [0.78, 6.31, 0.74], [7.39, 1.16, 0.66], [6.83, 7.95, 10.28], [8.91, 6.53, 4.89], [9.62, 11.12, 0.84], [2.94, 6.23, 3.05], [6.39, 2.32, 2.98], [2.14, 9.78, 6.58], [7.75, 4.58, 3.03], [11.11, 2.36, 4.52], [2.4, 10.85, 1.01], [10.02, 0.67, 6.24], [5.91, 4.14, 0.49]], "Zr": [[2.41, 5.41, 1.35], [5.53, 7.17, 5.7], [3.94, 10.17, 5.6], [2.04, 1.6, 0.7], [0.68, 11.2, 6.09], [6.06, 6.17, 11.21], [10.35, 2.7, 6.49], [10.73, 7.49, 1.83], [11.24, 5.73, 8.0], [1.19, 8.55, 7.95], [1.71, 2.53, 3.71], [7.15, 10.13, 4.94], [6.14, 0.94, 7.93], [8.92, 7.36, 9.64], [0.91, 2.48, 9.18], [9.14, 10.77, 7.71], [7.45, 3.09, 1.47], [4.41, 3.23, 10.44]]}}, "density": {"method": "The volume that VASP's r²SCAN+rVV10 gave after the learned potential's quench.", "known_error": "It was 4% from the measured density (root mean square) in 45 oxide glasses and dense films.", "g_per_cm3": 6.25}, "thermal_conductivity": {"method": "Calculated by the harmonic theory of Allen and Feldman, in r²SCAN+rVV10 without spin, by our plane-wave PAW DFT code. That relaxed the cell's atoms again at its volume, to 0.003 eV/Å, and found its force constants by perturbation theory, at 500 eV and Γ. They were interpolated to 4×4×4 wavevectors, with the long-ranged forces of the Born charges. A mode's diffusivity sums its couplings to the others by the heat flux, and we gave that sum's delta function a Gaussian's standard deviation of 0.99 meV, which is four spacings of the lower half of the modes. The modes have Bose–Einstein statistics, and the structure is frozen at every temperature. Anharmonicity, the long free paths of sound waves, any electrons' heat and a film's interfaces are left out.", "known_error": "It usually reads low, and it failed its check on films. For about 55 bulk oxide glasses at room temperature, it gave a median 0.8 of the measured value, and 0.65 to 1.1 for eight in ten. About a quarter of those were measured as diffusivities, which we multiplied by our own heat capacities. For 19 oxide and nitride films the median was 0.8 too, but that range was 0.5 to 1.6, and it predicted the changes between one laboratory's films no better than assuming none. In–Zn and In–Ga–Zn oxides read 0.45 to 0.75, and no oxide of Hf or Zr could be checked. Other temperatures are nearly unchecked, and the cold values can be much lower still, as Si₃N₄'s was at 100 K.", "at_300_k_w_per_m_k": 0.79, "along_x_y_and_z_at_300_k_w_per_m_k": [0.813, 0.781, 0.777], "by_temperature_w_per_m_k": {"100 K": 0.402, "150 K": 0.555, "200 K": 0.664, "250 K": 0.739, "300 K": 0.79, "400 K": 0.852, "500 K": 0.886, "600 K": 0.905}}, "dielectric_response": {"method": "Perturbation theory in r²SCAN+rVV10 by our DFT code, on a shifted 2×2×2 mesh, with the ions' part from the harmonic modes at Γ. One soft mode can dominate that part in a cell.", "known_error": "These weren't themselves checked against measurements. In 356 oxide cells both constants were a median 2% above those of a method in VASP, whose static constant erred by about 25% against measured oxides. That one was 1.6 to 1.8 times too high for five of nine films with much La or Zr, and only 0.4 to 0.6 of the four highest measured constants, those of Nb₂O₅, SrTa₂O₆, LaLuO₃ and a bismuth borate.", "electronic_dielectric_constant": 4.35, "static_dielectric_constant": 25.0, "mean_born_charges_e": {"Hf": 4.76, "La": 4.23, "O": -2.58, "Zr": 5.06}}, "run_times": ["r²SCAN+rVV10 relaxation, perturbation theory with a field and Allen–Feldman sums in our DFT code (102 atoms): 712 s on 16 vCPUs (AMD EPYC)."]}